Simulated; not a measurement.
{"formula": "RaEuCuFeO5", "space_group": "P4mm", "property": "magnetic ground state among collinear orders", "method": {"name": "r²SCAN+U (U = 3 eV on Cu and 2.5 eV on Fe)", "program": "dft", "known_error": "On oxides and halides with a U in our tests, it told rightly whether a magnet has a net moment or is an antiferromagnet in 158 of 184, missed measured ordered moments by 0.3 μB on average, and gave an order to 10 of 11 that really have none."}, "notes": ["The moments are spins alone, and a site's is that within a sphere whose radius is about 0.4 of its atom's shortest bond.", "A label such as O1 counts that element's sites, in the structure's order.", "The values with spin–orbit coupling rest on a further run, with no atom moved and the spins started along c. All the others leave it out.", "Nearly all the compounds of Ra from which the hull is built are copies of like elements' compounds, so a missing competing phase is likelier than usual.", "r²SCAN puts Eu's filled 4f levels too high, which narrows the gap of a compound of divalent Eu or closes it, and its volume can be 5% too small. It also binds trivalent Eu too weakly, by about 0.6 eV for each Eu atom beyond its usual error, in our test against measurement.", "Beside the open 4f shell of trivalent Ce, Eu or Yb, the gap in r²SCAN+U usually opens at the 4f levels, and was 4 to 8 times too narrow in our tests on five oxides.", "Where Cu is beyond divalent, the gap and the moments can be false: r²SCAN with a U gave both to LaCuO₃, whose films are paramagnetic metals (Wang et al., arXiv:2504.07369, 2025)."], "caution": "Some of these results are doubtful; see the notes after them.", "structure": {"cell": {"a": 3.913, "c": 7.927}, "sites": [["Ra", "1a", 0, 0, 0], ["Eu", "1a", 0, 0, 0.4733], ["Cu", "1b", 0.5, 0.5, 0.2632], ["Fe", "1b", 0.5, 0.5, 0.716], ["O", "1b", 0.5, 0.5, 0.949], ["O", "2c", 0.5, 0, 0.2861], ["O", "2c", 0.5, 0, 0.6537]], "relaxed_in": "r²SCAN+U (U = 3 eV on Cu and 2.5 eV on Fe)", "starting_structure": "a guess, made by putting other elements into another crystal's structure, with its cell estimated from like compounds, by learned potentials and a fit to DFT's volumes"}, "values": {"magnetic_order": "antiferromagnetic", "kind_of_order_is_decided_in_this_method": true, "net_moment_μB_per_formula_unit": 0.0, "site_moments_μB": {"Eu": [6.02, -6.02], "Cu": [0.59, -0.59], "Fe": [3.7, -3.7], "O1": [0.22, -0.22]}, "with_spin_orbit": {"sizes_of_spin_moments_μB": {"Eu": 5.99, "Cu": 0.59, "Fe": 3.7, "O": {"from": 0.0, "to": 0.22}}}, "without_it_on_the_same_k_points": {"sizes_of_spin_moments_μB": {"Eu": 6.02, "Cu": 0.59, "Fe": 3.7, "O": {"from": 0.0, "to": 0.22}}}, "list_of_orders": [{"order": "the ground state's order (spins opposed in all of the Fe–Fe pairs at 3.91 Å, half of the Eu–Fe pairs at 3.38 Å and half at 6.65 Å)", "energy_meV_per_magnetic_atom": -122}, {"order": "spins opposed in half of the Fe–Fe pairs at 3.91 Å, half of the Eu–Fe pairs at 3.38 Å and half at 6.65 Å (0.2 μB on Cu)", "energy_meV_per_magnetic_atom": -37}, {"order": "spins opposed in none of the Fe–Fe pairs at 3.91 Å, all of the Eu–Fe pairs at 3.38 Å and none at 6.65 Å (no moment on Cu)", "energy_meV_per_magnetic_atom": -11.1}, {"order": "Eu opposed to Fe (spins opposed in none of the Fe–Fe pairs at 3.91 Å, all of the Eu–Fe pairs at 3.38 Å and all at 6.65 Å) (no moment on Cu)", "energy_meV_per_magnetic_atom": -11.1}, {"order": "Eu opposed to Fe (spins opposed in none of the Fe–Fe pairs at 3.91 Å, all of the Eu–Fe pairs at 3.38 Å and all at 6.65 Å) (0.1 μB on Cu)", "energy_meV_per_magnetic_atom": -10.7}, {"order": "parallel spins (0.2 μB on Cu)", "energy_meV_per_magnetic_atom": 0}]}, "ground_state": {"method": "r²SCAN+U", "program": "dft", "energy_above_hull_meV_per_atom": 0}, "notes_on_the_results": {"notes": ["By their coarse meshes of k-points, the list's energies can be several meV off.", "Its Eu has a moment of about 6 μB, which marks it as trivalent, or nearly so. The real trivalent ion has no moment in its ground state, since its orbital moment, which is left out here, cancels its spin. r²SCAN+U also puts its one empty majority-spin 4f level at or just above the Fermi level, which closes any real gap or makes it far too narrow.", "Cu and Fe spins are opposed in all of the Cu–Fe pairs at 3.59 Å and in all of the Cu–Cu pairs at 3.91 Å. Eu spins are opposed in all of the Eu–Eu pairs at 3.91 Å and in none at 5.53 Å. The pairs of Cu and Fe spins that O bridges at over 140° are Cu–O–Cu at 3.91 Å (169°), all opposed; Fe–O–Fe at 3.91 Å (152°), all opposed; and Cu–O–Fe at 4.34 Å (180°), all parallel.", "This is the lowest state found from 16 collinear starts. The list's distances and energies, per Eu or Cu or Fe atom, are from rougher runs with fewer k-points, on the structure relaxed from parallel spins. With the two compared states relaxed and with the full k-points, this state lies 124 meV per Eu or Cu or Fe atom below parallel spins. The list leaves out further states, from −4.5 up. In the list, the states at −37, −11.1, −10.7 and 0 are metals.", "The electrons with a U may settle in several states, and this is the lowest that a search found in this cell."]}}